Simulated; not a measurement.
{"formula": "K2CaZnP2", "space_group": "Ibam", "property": "refractive index and optical absorption", "method": {"name": "r²SCAN+rVV10 by independent particles, moved to HSE06's gap, without excitons, local fields, phonons or spin–orbit coupling", "program": "dft", "known_error": "In our tests on 54 crystals with direct gaps over 1.2 eV, it missed the refractive index measured below the gap by 3% on average, while Abbe numbers were about a quarter too high, and absorption near the edge was often only half the measured."}, "notes": ["The onsets share the error of HSE06's gap. In our tests on 150 semiconductors to which it gave 1 to 4 eV, HSE06 missed the measured gap by 0.3 eV on average, and was up to about 1 eV too narrow in ionic ones.", "The remaining notes are on the crystal's structure and ground state.", "The gap in r²SCAN+rVV10 is typically 20 to 30% too narrow, by our tests."], "structure": {"cell": {"a": 6.55, "b": 14.538, "c": 6.587}, "sites": [["K", "8j", 0.2212, 0.319, 0], ["Ca", "4a", 0, 0, 0.25], ["Zn", "4b", 0.5, 0, 0.25], ["P", "8j", 0.2178, 0.5905, 0]], "relaxed_in": "r²SCAN+rVV10", "starting_structure": "a calculated one from the Alexandria database"}, "values": {"refractive_index_at_long_wavelengths": 2.54, "electronic_permittivity": 6.46, "refractive_index_at_589_nm": 2.93, "refractive_index_at_589_nm_by_polarisation": {"along a": 3.0, "along b": 2.78, "along c": 3.01}, "birefringence_at_long_wavelengths": 0.173, "birefringence_at_589_nm": 0.235, "abbe_number": null, "onset_of_direct_absorption_at_1_per_μm_eV": 2.37, "onset_above_band_gap_eV": 0.39, "onset_of_direct_absorption_at_10_per_μm_eV": 2.67, "direct_absorption_at_589_nm_per_μm": 0, "efficiency_of_an_ideal_solar_cell_0.5_μm_thick_by_direct_absorption_percent": 12.1}, "ground_state": {"method": "r²SCAN+rVV10", "program": "dft", "energy_above_hull_meV_per_atom": 52, "magnetic_order": "none"}, "notes_on_the_results": {"notes": ["Every transition is moved up by 0.31 eV, which makes the least direct gap 2.33 eV, as in HSE06. The band gap in HSE06 is 1.97 eV, and without phonons nothing is absorbed between the two.", "The transition across r²SCAN+rVV10's least direct gap, at Γ, is allowed: its Kane energy 2|p|²/m is 4.62 eV, as a mean over polarisations (6.4 along a, 0.00 along b and 7.5 along c). That is summed over the 2 transitions within about 0.03 eV of the lowest. Another strong transition lies only 0.11 eV higher, and isn't counted.", "Some polarisation reaches 1 per μm at 2.34 eV, and at 2.45 eV all of them do, a spread of 0.10 eV. By axis, it is first reached at 2.36 eV along a, 2.45 eV along b and 2.34 eV along c.", "Up to 9 eV, the mean ε₂, smoothed by 0.1 eV, has peaks of 10 at 3.9 eV and 9.8 at 5.0 eV.", "The mean index rises by 0.5541 from 656 to 486 nm, for an Abbe number of 3.5, which doesn't count, since the crystal absorbs at or near those wavelengths.", "Sunlight (AM1.5G) offers 15.2 mA/cm² above the band gap of 1.97 eV, of which a film 500 nm thick on a mirror, with no reflection at its front, absorbs 7.9 by direct transitions. With only the radiative loss of a perfect absorber with that gap, a film's efficiency would be 12.1%. With so indirect a gap a real film also absorbs with a phonon's help, as silicon does, and could be far more efficient."]}, "run_times": {"this_property": ["HSE06 single point with band energies (12 atoms, 32 k-points, bands at 8 k-points): 24 s on 16 vCPUs (Intel Xeon).", "r²SCAN+rVV10 single point with independent-particle optics (12 atoms, 72 k-points, 36-point k-mesh for the optics, 117 bands, k·p interpolation between the k-points): 73 s on 4 vCPUs (Intel Xeon).", "r²SCAN+rVV10 single point with independent-particle optics (12 atoms, 72 k-points, 1 k-point for the optics, 32 empty bands): 71 s on 4 vCPUs (Intel Xeon).", "Together these used 16 vCPU-minutes."]}}